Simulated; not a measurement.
{"formula": "Zn2P2S6", "space_group": "C2/m", "property": "Raman spectrum", "method": {"name": "harmonic modes at Γ, from force constants by displacements in r²SCAN+rVV10, and Born charges and Raman tensors by perturbation theory in r²SCAN, with Placzek's formula for a powder's areas at 532 nm and 300 K, off resonance", "program": "The DFT code, with our own scripts for the modes, their symmetries and their areas", "known_error": "In our tests on 40 insulators, half of 110 measured Raman lines were met within 1.4%, and nine in ten within 7%; the line of largest area was the one that is measured strongest in 8 of 10 crystals (whose spectra we took from memory), and no efficiency was set against a measured one."}, "notes": ["Strongest means of largest area. Widths aren't calculated, and a narrow line may stand taller.", "Only a few kinds of bond are examined in naming a mode's motion, so it may also stretch others.", "The remaining notes are on the crystal's structure and ground state.", "The gap in r²SCAN+rVV10 is typically 20 to 30% too narrow, by our tests."], "caution": "Some of these results are doubtful; see the notes after them.", "values": {"lines_allowed_by_symmetry": 15, "strongest_line_cm-1": 386, "strongest_line_percent_of_area": 39, "strongest_line_efficiency_1e-9_per_cm_per_sr": 1700, "total_efficiency_1e-9_per_cm_per_sr": 4200, "lines": [{"frequency_cm-1": 57, "symmetry": "Bg", "area_percent_of_strongest": "<1", "kinetic_energy_and_motion": "Zn 86%"}, {"frequency_cm-1": 84, "symmetry": "Bg", "area_percent_of_strongest": 5, "kinetic_energy_and_motion": "S 57%, Zn 37%; turns P₂S₆ groups"}, {"frequency_cm-1": 84, "symmetry": "Ag", "area_percent_of_strongest": 6, "kinetic_energy_and_motion": "S 59%, Zn 34%; turns P₂S₆ groups"}, {"frequency_cm-1": 130, "symmetry": "Ag", "area_percent_of_strongest": 2, "kinetic_energy_and_motion": "Zn 63%, S 35%; stretches Zn–S"}, {"frequency_cm-1": 130, "symmetry": "Bg", "area_percent_of_strongest": 2, "kinetic_energy_and_motion": "Zn 62%, S 36%; stretches Zn–S"}, {"frequency_cm-1": 190, "symmetry": "Bg", "area_percent_of_strongest": "<1", "kinetic_energy_and_motion": "S 86%; turns P₂S₆ groups"}, {"frequency_cm-1": 224, "symmetry": "Bg", "area_percent_of_strongest": 6, "kinetic_energy_and_motion": "S 87%; bends P₂S₆ groups"}, {"frequency_cm-1": 227, "symmetry": "Ag", "area_percent_of_strongest": 6, "kinetic_energy_and_motion": "S 87%; bends P₂S₆ groups"}, {"frequency_cm-1": 258, "symmetry": "Ag", "area_percent_of_strongest": 42, "kinetic_energy_and_motion": "S 97%; bends P₂S₆ groups"}, {"frequency_cm-1": 277, "symmetry": "Bg", "area_percent_of_strongest": 38, "kinetic_energy_and_motion": "S 81%, P 19%; bends P₂S₆ groups"}, {"frequency_cm-1": 278, "symmetry": "Ag", "area_percent_of_strongest": 39, "kinetic_energy_and_motion": "S 81%, P 18%; bends P₂S₆ groups"}, {"frequency_cm-1": 386, "symmetry": "Ag", "area_percent_of_strongest": 100, "kinetic_energy_and_motion": "S 82%, P 18%; stretches P–P"}, {"frequency_cm-1": 563, "symmetry": "Ag", "area_percent_of_strongest": 1, "kinetic_energy_and_motion": "P 63%, S 37%; stretches P–S antisymmetrically"}, {"frequency_cm-1": 565, "symmetry": "Bg", "area_percent_of_strongest": "<1", "kinetic_energy_and_motion": "P 62%, S 38%; stretches P–S antisymmetrically"}, {"frequency_cm-1": 565, "symmetry": "Ag", "area_percent_of_strongest": 8, "kinetic_energy_and_motion": "P 78%, S 22%; stretches P–S"}], "optical_modes_by_where_symmetry_allows_them": {"Raman": "8Ag + 7Bg", "infrared": "5Au + 7Bu"}, "mean_electronic_permittivity": 6.04}, "structure": {"cell": {"a": 5.946, "b": 10.297, "c": 6.758, "beta": 106.93}, "sites": [["Zn", "4g", 0, 0.1674, 0], ["P", "4i", 0.4434, 0, 0.8303], ["S", "4i", 0.2505, 0, 0.2462], ["S", "8j", 0.2474, 0.3345, 0.2474]], "relaxed_in": "r²SCAN+rVV10", "starting_structure": "a calculated one from the Materials Project"}, "ground_state": {"method": "r²SCAN+rVV10", "program": "dft", "energy_above_hull_meV_per_atom": 0, "magnetic_order": "none"}, "notes_on_the_results": {"notes": ["In the vibration at 386 cm⁻¹, with the largest move of an atom taken as 0.1 Å, the first-order changes of length include +0.08 Å for P–S (2.03 Å long), +0.16 Å for P–P (2.19 Å long) and −0.04 to −0.03 Å for Zn–S (2.55 Å long).", "For the three strongest lines, the sites with at least 15% of the kinetic energy are: S2 (54%), S1 (28%) and P (18%) in the Ag line at 386 cm⁻¹; S2 (60%) and S1 (37%) in the Ag line at 258 cm⁻¹; S2 (60%), S1 (21%) and P (18%) in the Ag line at 278 cm⁻¹. An element's sites are numbered in the structure's order.", "With a least direct gap of only 2.82 eV in r²SCAN+rVV10, the Raman strengths are rough, and in our test a gap of 1.2 eV gave ZnO the wrong strongest line. They grow fast as a gap narrows, so any error in the gap shows in them, and a laser of 2.33 eV that is near the real gap, or above it, gives other strengths, by resonance.", "A separate calculation of its harmonic spectrum, by frozen waves, found no imaginary mode at its own wavevectors."]}, "run_times": {"this_property": ["r²SCAN+rVV10 finite-difference Γ-point phonons with their ground state (10 atoms, 84 k-points): 46 s on 16 vCPUs (AMD EPYC).", "r²SCAN DFPT permittivity and Born charges with their ground state (10 atoms, 84 k-points, further k-points of its own for the field's response): 21 s on 16 vCPUs (AMD EPYC).", "r²SCAN DFPT Raman tensors and χ⁽²⁾ with their ground state (10 atoms, 4×4×4 k-mesh, 294-point k-mesh for the density and further k-points of its own for the field's response): 2.0 min on 16 vCPUs (AMD EPYC).", "Together these used 51 vCPU-minutes."]}}